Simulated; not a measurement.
{"formula": "VNiCuZn", "space_group": "P4mm", "property": "plasma frequency and Fermi velocity", "method": {"name": "r²SCAN", "program": "The DFT code and BoltzTraP2 26.3.1", "known_error": "In our tests on 28 metals, its plasma frequencies missed the measured ones by 13% in the median and were mostly too high, most of all in the magnets Fe and FeSn, at 1.7 and 2.6 times the measured."}, "notes": ["BoltzTraP2 interpolated the bands from 1274 irreducible k-points. The sums over the Fermi surface are at 300 K, without spin–orbit coupling. The plasma frequency is Drude's, unscreened. All electrons are taken to have one mean free path λ, which isn't calculated. Correlations that make electrons heavier are left out.", "These are the figures of the magnetic order that is given, and can change much with that order.", "The remaining notes are on the crystal's structure and ground state.", "r²SCAN can give a metal moments that are too large, or that the real one lacks, and can choose the wrong order."], "values": {"plasma_frequency_eV": 4.06, "rms_fermi_velocity_1e5_m_per_s": 3.52, "resistivity_times_mean_free_path_1e-16_ohm_m2": 11.6, "lowest_plasma_frequency_eV": 3.63, "highest_plasma_frequency_eV": 4.26, "resistivity_times_mean_free_path_along_best_axis_1e-16_ohm_m2": 11.1, "resistivity_times_mean_free_path_along_worst_axis_1e-16_ohm_m2": 12.6}, "structure": {"cell": {"a": 2.588, "c": 7.232}, "sites": [["V", "1a", 0, 0, 0], ["Ni", "1b", 0.5, 0.5, 0.244], ["Cu", "1b", 0.5, 0.5, 0.7328], ["Zn", "1a", 0, 0, 0.4806]], "relaxed_in": "r²SCAN", "starting_structure": "a calculated one from the Alexandria database"}, "ground_state": {"method": "r²SCAN", "program": "dft", "energy_above_hull_meV_per_atom": 53, "magnetic_order": "antiferromagnetic"}, "notes_on_the_results": {"notes": ["The plasma frequency is 4.26 eV in the ab plane and 3.63 along c, with a root mean square of 4.06. On their own k-mesh, these sums have 0.62 states per eV and atom at the Fermi level.", "The resistivity times λ is 11.1 × 10⁻¹⁶ Ω m² in the ab plane and 12.6 along c, with a harmonic mean of 11.6."]}, "run_times": {"this_property": ["r²SCAN single point with band energies, 8 runs (8 atoms, 2,268 k-points, spin-polarised): from 27 s (bands at 90 k-points) to 75 s (bands at 637 k-points) on 16 vCPUs, summing to 6.1 min.", "BoltzTraP2, band interpolation and Boltzmann transport, 4 runs (8 atoms, 14 bands): from 7 s (90 irreducible k-points) to 20 s (1,274 irreducible k-points) on 4 vCPUs (AMD EPYC), summing to 43 s.", "Together these used 1.7 vCPU-hours."]}}